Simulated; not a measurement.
{"formula": "TiNb3Ir4", "space_group": "P4/mmm", "property": "Mössbauer parameters", "of": {"nucleus": "193Ir"}, "method": {"name": "r²SCAN", "program": "dft", "known_error": "These runs use's own PAW data, which differ from the ground state's."}, "notes": ["Spin–orbit coupling is left out, which can move the gradients at and beside Ir. In our tests it moved some heavy elements' by next to nothing, and Bi's in Bi₂Se₃ by over half."], "caution": "Some of these results are doubtful; see the notes after them.", "structure": {"cell": {"a": 2.889, "c": 14.958}, "sites": [["Ti", "1a", 0, 0, 0], ["Nb", "1b", 0, 0, 0.5], ["Nb", "2g", 0, 0, 0.2437], ["Ir", "2h", 0.5, 0.5, 0.1104], ["Ir", "2h", 0.5, 0.5, 0.3723]], "relaxed_in": "r²SCAN", "starting_structure": "a calculated one from the Alexandria database"}, "values": {"sites": {"Ir1": {"isomer_shift_mm_per_s": 1.26, "quadrupole_splitting_mm_per_s": 1.03, "Vzz_1e21_V_per_m2": 6.71, "asymmetry": 0, "Vzz_axis": "along c"}, "Ir2": {"isomer_shift_mm_per_s": 1.07, "quadrupole_splitting_mm_per_s": 0.53, "Vzz_1e21_V_per_m2": 3.46, "asymmetry": 0, "Vzz_axis": "along c"}}, "mean_isomer_shift_mm_per_s": 1.17}, "ground_state": {"method": "r²SCAN", "program": "dft", "energy_above_hull_meV_per_atom": 5, "magnetic_order": "none"}, "notes_on_the_results": {"notes": ["The parameters are for atoms at rest. Velocities are for the γ ray of 73 keV. The splitting has the sign of eQVzz, for the ground level's tabulated quadrupole moment Q of +751 mb (Stone, IAEA, INDC(NDS)-0833, 2021). A site's number counts its element's sites in the structure's order.", "At Ir2, a coarser mesh of k-points changes the quadrupole splitting by 0.07 mm/s.", "By Löwdin's projections in the DFT code, Ir1's d orbitals hold 7.95 electrons, and dxy + dx²−y² − (dxz + dyz)/2 − dz² is −0.05, with z along the axis of Vzz; Ir2's d orbitals hold 7.91 electrons, and dxy + dx²−y² − (dxz + dyz)/2 − dz² is −0.01, with z along the axis of Vzz. These counts move charge from anions to cations, so they compare only between sites with like neighbours, and to about 0.03 electron. A positive imbalance makes Vzz more positive, but uneven p orbitals, which aren't counted, often outweigh it.", "The isomer shift is against Ir metal, from the density at the nucleus by a straight line that is fitted to the measured shifts of 7 sites. So few sites make the known error itself unsure, and five of them are complex ions, which we calculated in salts of our own choice."]}, "run_times": {"this_property": ["r²SCAN single point with electric field gradients (8 atoms, 3,136 k-points): 70 s on 4 vCPUs (Intel Xeon).", "r²SCAN single point with electric field gradients on a coarser k-mesh as a check (8 atoms, 1,452 k-points): 65 s on 4 vCPUs (Intel Xeon).", "r²SCAN single point (8 atoms, 676 k-points): 19 s on 4 vCPUs (AMD EPYC).", "Together these used 10 vCPU-minutes."]}}